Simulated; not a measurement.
{"formula": "CaGeO3", "space_group": "C2/c", "property": "orbital make-up of the electronic states", "method": {"name": "r²SCAN, with Löwdin's projections of the states", "program": "our DFT code", "known_error": "In our tests on 61 crystals, our DFT code and VASP agreed within 0.05 eV on a centre and 1 point on a share nine times in ten, but another choice of orbitals often changes a share by 10 to 60% of itself, and typically moves a centre by 0.1 eV, or by 0.3 for an early metal's d and 0.7 for a metal's p."}, "notes": ["Our DFT code projects the states on free atoms' orbitals, made orthogonal by Löwdin's method, and our own script averages over energy, so counts and shares are approximate.", "A shell's centre is the mean energy of the middle 80% of its filled states, over all its element's atoms, and its marks are the means around their 10% and 90% points. Its count includes its share of the bonds, so a formally empty shell has one too.", "What a shell has below the lowest energy that is counted, as in the 2s bands of N, O and F, is left out, so its count can be short.", "Energies are from the valence-band top, and states are counted down to −12 eV, or −17 for Ge 4s. A shell may have gaps between its marks, so its centre is a mean and needn't be a level. Weight in a distant band can pull a mark far out, and the centre too.", "The shares of the highest filled and the lowest empty state are means over any states that are degenerate with them. Those within 0.3 eV can differ, since a flatter band nearby can outweigh that state.", "The empty d shell of Ca is projected on for the shares, and not for the counts.", "The d shell of Ca is wide enough to take in part of the neighbours' states, so its weight in the filled states can be too high.", "The remaining notes are on the crystal's structure and ground state.", "The gap in r²SCAN is typically 20 to 30% too narrow, by our tests."], "caution": "Some of these results are doubtful; see the notes after them.", "structure": {"cell": {"a": 11.96, "b": 6.927, "c": 10.952, "beta": 110.77}, "sites": [["Ca", "4c", 0.25, 0.25, 0], ["Ca", "8f", 0.0858, 0.2445, 0.4993], ["Ge", "4e", 0, 0.854, 0.25], ["Ge", "8f", 0.1345, 0.4468, 0.2451], ["O", "4e", 0, 0.3375, 0.25], ["O", "8f", 0.0534, 0.0539, 0.9045], ["O", "8f", 0.1223, 0.2953, 0.7483], ["O", "8f", 0.1249, 0.4043, 0.0869], ["O", "8f", 0.233, 0.3988, 0.3985]], "relaxed_in": "r²SCAN", "starting_structure": "a calculated one from the Alexandria database"}, "values": {"filled_shells": {"Ge 4s": {"electrons_per_atom": 0.6, "centre_eV": -7.09, "lower_mark_eV": -13.7, "upper_mark_eV": -4.3}, "Ge 4p": {"electrons_per_atom": 1.0, "centre_eV": -3.62, "lower_mark_eV": -5.7, "upper_mark_eV": -1.5}, "O 2p": {"electrons_per_atom": 5.1, "centre_eV": -1.85, "lower_mark_eV": -5.0, "upper_mark_eV": -0.4}}, "shares_within_0.3_eV_of_the_valence_band_top_percent": {"O 2p": 96, "Ca 3d": 2, "Ge 4p": 1, "the rest": 2}, "shares_within_0.3_eV_of_the_conduction_band_bottom_percent": {"Ge 4s": 19, "O 2p": 15, "Ge 4p": 2, "the rest": 64}, "shares_of_the_highest_filled_state_percent": {"O 2p": 98, "Ca 3d": 1, "the rest": 1}, "shares_of_the_lowest_empty_state_percent": {"Ge 4s": 19, "O 2p": 12, "Ge 4p": 1, "the rest": 68}}, "ground_state": {"method": "r²SCAN", "program": "our DFT code", "energy_above_hull_meV_per_atom": 39, "magnetic_order": "none"}, "notes_on_the_results": {"notes": ["The rest of the states lies in shells that aren't named, such as most elements' outer s, or in no orbital, as between the atoms. At the conduction-band bottom it is so large that the named shells are a poor description. Most metals' empty p shells aren't projected on, so their neighbours' counts and shares take in part of that weight.", "The remaining notes are on the crystal's structure and ground state.", "The crystal lies 39 meV per atom above another structure of this formula, one from the Materials Project in space group I4_1/a."]}, "run_times": {"this_property": ["Our DFT code, r²SCAN single point with density of states, 2 runs (30 atoms, 75 k-points, 600-point k-mesh for the density of states): 68 to 84 s each on 16 vCPUs (AMD EPYC).", "Of these, the runs added for the analysis of the shells (methods run: r²SCAN) used 22 vCPU-minutes.", "Of these, the runs added for the analysis of the band edges (methods run: r²SCAN) used 18 vCPU-minutes.", "A calculation may also rest on runs that weren't added for it."]}}